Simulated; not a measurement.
{"material": "amorphous SiO₂/largely crystalline HfO₂ with an oxide layer of Eu", "family": "dipole layers between amorphous silica and largely crystalline hafnia", "design": {"dopant": "Eu", "codopant": null, "share": 50}, "added_cations_1e14_per_cm2": {"Eu": 7.26}, "method": "Learned potentials made this structure. NEP89 quenched the two films, and PET-MAD relaxed them, and then, with every mass set to 25 u, melted the middle of the stack at 5000 K, held it at 3200 K for 4.5 ps, cooled it to 1400 K in 9 ps and then to 100 K, and relaxed it. r²SCAN in VASP at 420 eV (PAW, Γ point, dipole correction) then relaxed it for up to 12 steps, towards 0.12 eV/Å. Atoms tagged 0 stayed where the potentials put them, and those tagged 2 moved as one body. A threshold shift is the vacuum step of a blank, which is the same stack with a layer of HfO₂, less this stack's. The learned potential is poor for open 4f shells, so it melted Y in place of Eu, and only the DFT relaxation tells the two apart. There Eu is trivalent, with its 4f electrons held in the core, so their levels are left out of the gap. Our DFT code has no PAW file of Eu, Gd or Yb with 4f in the core, so VASP calculated these cells. The undoped ones are our DFT code's.", "check_against_measurements": "This method missed its check: for six elements, differences between mean shifts were 0.32 V off, where 0.25 was allowed and predicting no change gives 0.44. That supports a large change's direction, and not its size. The other quantities are unchecked. No measured shift was compared for Eu.", "limits": "There is no silicon channel, gate metal or fixed charge, and the layer was put at the interface by hand. The potentials have no explicit long-range electrostatics. PET-MAD's energies favour large dipoles more than r²SCAN's do, so it probably exaggerates differences between layers. The slab's free faces can set its gap. The melt's height is fixed by an assumed volume for each oxide, which the added thickness mostly repeats.", "note": "This is one small glass. Its step scatters from glass to glass by 0.6 to 1.2 V, depending on the layer, so only the mean of many is a prediction. A state's shares are of its weight inside VASP's PAW spheres, and another division would give other shares.", "zero_of_the_shifts": "The blank only adds HfO₂ to HfO₂, which should shift nothing, yet its vacuum step lies 0.26 ± 0.05 V from that of the stack with no layer, for an unknown cause. So the zero of these shifts is unsure by about that much, and those from the blank were mostly more negative than the measured ones.", "threshold_shift_of_all_cells_V": {"mean": -0.406, "standard_error": 0.071, "cells": 128, "mean_from_the_stack_with_no_layer": -0.141}, "r2SCAN": {"vacuum_step_hafnia_less_silica_eV": 0.28, "slab_gap_eV": 3.802, "highest_filled_state_shares": {"O": 0.85, "Si": 0.0, "Hf": 0.05, "Eu": 0.1}, "lowest_empty_state_shares": {"O": 0.37, "Si": 0.19, "Hf": 0.1, "Eu": 0.34}, "threshold_shift_V": -1.8, "largest_force_left_eV_per_angstrom": 0.19, "dopants": {"Eu": {"effective_coordination_number": 5.3, "oxygen_bond_angstrom": 2.297, "share_of_its_oxygens_on_Si": 0.16, "share_of_its_oxygens_on_Hf": 0.81}}, "Si_O_Si_bridges": 46, "oxygens_on_one_Si": 4, "O_O_bonds": 0}, "structure_from_the_learned_potentials": {"cell_angstrom": [10.5, 10.5, 30.0], "elements": "O Si O Si O O O Si O O Si Si O O Si Si O Si O Si O O O O O O Si O O Si Si O Si O O O O O O O O O Si O Si Si Si Si O O O O O O O O Si Si O O O O Si Si O O Si O O O O Si O O Hf O Hf O O O O O O O Hf Hf O Hf O O O O O O O O O O O Hf O Hf O O O Hf Hf O Hf O Hf O O O O Hf O O O O O Hf Hf Hf O Hf O Hf O O O O O Hf Hf O Hf Hf Hf O Hf O Hf O Eu O O O O O Eu Eu O O Eu Eu O Eu Eu Eu O O O O", "tags": "10011010111001110001011000111001110010000001100101111000100010110011111012112111111111122212211122222221211122212221212122211111222121122221112211111111111111111111", "positions_angstrom": [[5.99, 1.469, 12.676], [8.084, 5.656, 6.875], [2.458, 1.23, 8.072], [2.083, 0.766, 12.178], [4.009, 6.09, 10.214], [4.621, 7.228, 5.781], [2.49, 3.16, 10.096], [8.967, 0.831, 7.46], [3.84, 7.309, 12.532], [5.6, 8.22, 10.689], [2.999, 3.487, 11.57], [7.81, 8.662, 7.077], [7.625, 8.585, 8.71], [8.505, 8.463, 12.917], [3.034, 6.378, 11.489], [6.583, 9.188, 9.831], [8.011, 5.58, 8.504], [2.859, 3.557, 6.043], [8.404, 7.239, 6.549], [7.95, 7.069, 12.345], [5.014, 1.647, 7.518], [8.638, 5.72, 12.964], [9.613, 3.401, 13.069], [6.356, 9.006, 6.445], [0.539, 3.223, 8.24], [4.599, 8.04, 8.244], [5.979, 2.644, 11.534], [9.29, 4.607, 10.622], [6.401, 6.954, 12.78], [5.016, 5.669, 6.195], [3.93, 6.607, 8.67], [7.382, 9.996, 10.984], [1.224, 7.404, 9.468], [2.559, 4.952, 12.131], [9.648, 1.973, 6.511], [4.716, 5.544, 7.772], [1.298, 0.72, 10.734], [10.43, 6.488, 9.228], [6.643, 5.344, 6.111], [5.637, 10.237, 9.034], [2.336, 6.854, 8.428], [2.965, 3.714, 7.654], [6.07, 1.26, 8.665], [7.273, 3.543, 11.932], [5.282, 8.01, 12.268], [10.417, 3.417, 6.721], [4.815, 8.59, 6.715], [8.597, 9.886, 12.074], [9.85, 0.458, 8.754], [9.868, 9.657, 11.128], [4.169, 0.752, 14.497], [2.18, 2.442, 12.538], [1.718, 7.155, 10.999], [3.967, 4.629, 5.448], [7.546, 1.38, 8.018], [0.984, 8.976, 9.32], [4.78, 0.405, 13.091], [3.644, 0.997, 6.93], [3.87, 9.921, 6.5], [9.304, 4.615, 6.491], [4.595, 3.448, 11.723], [1.226, 3.705, 5.739], [8.997, 5.938, 9.727], [8.724, 4.275, 12.087], [8.76, 9.914, 6.672], [3.258, 1.998, 5.683], [0.236, 10.264, 9.933], [5.384, 9.383, 13.1], [6.045, 2.176, 10.0], [8.226, 6.95, 10.752], [8.646, 0.644, 13.025], [2.073, 2.758, 8.606], [6.47, 7.369, 18.927], [3.178, 8.972, 22.731], [8.147, 2.189, 14.263], [8.818, 5.331, 20.224], [1.426, 7.858, 23.016], [1.392, 7.788, 20.965], [5.487, 10.308, 19.781], [7.222, 3.826, 14.845], [6.895, 9.394, 17.599], [10.108, 2.155, 18.649], [4.874, 2.34, 20.889], [1.617, 6.634, 18.649], [3.062, 3.569, 20.127], [3.105, 6.74, 20.407], [8.521, 10.442, 20.047], [10.176, 10.445, 24.119], [8.425, 4.043, 24.545], [4.924, 4.042, 24.552], [6.445, 4.544, 19.075], [8.428, 1.237, 24.494], [1.428, 9.297, 24.543], [4.931, 7.509, 20.987], [4.781, 6.583, 16.954], [1.755, 1.686, 16.086], [10.175, 8.973, 22.73], [8.425, 9.295, 24.545], [4.926, 6.486, 24.495], [3.177, 5.192, 24.121], [10.173, 1.196, 22.534], [3.178, 10.442, 24.122], [1.423, 6.487, 24.488], [8.461, 2.403, 20.893], [1.422, 1.238, 24.491], [10.277, 1.159, 20.374], [10.491, 6.362, 20.332], [9.77, 2.77, 15.407], [6.676, 10.443, 24.121], [3.178, 3.723, 22.73], [8.424, 2.607, 23.019], [8.225, 7.686, 20.934], [6.672, 3.724, 22.732], [3.178, 1.196, 22.539], [4.926, 9.294, 24.548], [3.33, 2.612, 17.035], [6.671, 6.446, 22.539], [3.006, 4.24, 18.182], [6.674, 8.974, 22.729], [1.468, 2.341, 20.918], [10.176, 6.445, 22.535], [8.425, 7.858, 23.019], [6.674, 5.192, 24.123], [1.332, 8.672, 18.351], [4.369, 5.139, 20.406], [6.269, 0.769, 17.069], [0.609, 9.77, 16.817], [8.095, 8.668, 19.227], [1.429, 4.045, 24.545], [3.177, 6.446, 22.537], [4.929, 1.237, 24.497], [8.227, 5.01, 17.126], [8.427, 6.484, 24.489], [4.912, 8.417, 17.839], [6.418, 6.058, 20.414], [10.177, 3.721, 22.73], [4.926, 7.856, 23.02], [1.428, 2.607, 23.017], [10.177, 5.193, 24.118], [0.74, 5.283, 15.39], [6.647, 1.253, 20.402], [7.126, 1.817, 18.529], [4.925, 2.606, 23.022], [6.674, 1.198, 22.537], [9.114, 4.993, 15.261], [4.465, 10.228, 16.95], [3.132, 4.03, 15.573], [1.133, 10.293, 19.678], [5.278, 2.574, 16.766], [9.911, 7.897, 18.827], [2.521, 10.087, 15.48], [3.364, 0.248, 20.357], [1.631, 5.087, 20.592], [3.181, 1.828, 18.908], [10.087, 1.122, 16.797], [6.063, 4.722, 16.925], [1.539, 0.023, 13.463], [1.343, 3.359, 14.545], [2.526, 5.932, 16.679], [8.463, 3.702, 18.941], [7.839, 0.97, 15.821], [3.354, 8.597, 19.21], [2.659, 8.209, 16.694], [3.671, 0.453, 11.87]]}, "structure_after_r2SCAN": {"cell_angstrom": [10.5, 10.5, 30.0], "elements": "O Si O Si O O O Si O O Si Si O O Si Si O Si O Si O O O O O O Si O O Si Si O Si O O O O O O O O O Si O Si Si Si Si O O O O O O O O Si Si O O O O Si Si O O Si O O O O Si O O Hf O Hf O O O O O O O Hf Hf O Hf O O O O O O O O O O O Hf O Hf O O O Hf Hf O Hf O Hf O O O O Hf O O O O O Hf Hf Hf O Hf O Hf O O O O O Hf Hf O Hf Hf Hf O Hf O Hf O Eu O O O O O Eu Eu O O Eu Eu O Eu Eu Eu O O O O", "tags": "10011010111001110001011000111001110010000001100101111000100010110011111012112111111111122212211122222221211122212221212122211111222121122221112211111111111111111111", "positions_angstrom": [[5.912, 1.427, 12.727], [8.084, 5.656, 6.875], [2.458, 1.23, 8.072], [2.048, 0.733, 12.171], [4.008, 6.08, 10.204], [4.621, 7.228, 5.781], [2.482, 3.16, 10.089], [8.967, 0.831, 7.46], [3.85, 7.297, 12.512], [5.614, 8.168, 10.659], [2.967, 3.475, 11.581], [7.81, 8.662, 7.077], [7.625, 8.585, 8.71], [8.527, 8.361, 12.898], [3.03, 6.364, 11.48], [6.576, 9.174, 9.828], [8.011, 5.58, 8.504], [2.859, 3.557, 6.043], [8.404, 7.239, 6.549], [7.959, 6.962, 12.352], [5.014, 1.647, 7.518], [8.602, 5.6, 12.974], [9.498, 3.226, 13.111], [6.356, 9.006, 6.445], [0.539, 3.223, 8.24], [4.599, 8.04, 8.244], [5.934, 2.595, 11.562], [9.307, 4.548, 10.65], [6.399, 6.877, 12.76], [5.016, 5.669, 6.195], [3.93, 6.607, 8.67], [7.385, 9.951, 10.988], [1.221, 7.405, 9.468], [2.545, 4.949, 12.108], [9.648, 1.973, 6.511], [4.716, 5.544, 7.772], [1.287, 0.71, 10.712], [10.43, 6.488, 9.228], [6.643, 5.344, 6.111], [5.637, 10.237, 9.034], [2.336, 6.854, 8.428], [2.965, 3.714, 7.654], [6.07, 1.26, 8.665], [7.218, 3.518, 11.863], [5.311, 7.957, 12.244], [10.417, 3.417, 6.721], [4.815, 8.59, 6.715], [8.594, 9.793, 12.079], [9.85, 0.458, 8.754], [9.865, 9.62, 11.12], [4.098, 0.472, 14.565], [2.164, 2.399, 12.506], [1.725, 7.163, 10.994], [3.967, 4.629, 5.448], [7.546, 1.38, 8.018], [0.984, 8.976, 9.32], [4.736, 0.298, 13.138], [3.644, 0.997, 6.93], [3.87, 9.921, 6.5], [9.304, 4.615, 6.491], [4.557, 3.41, 11.732], [1.226, 3.705, 5.739], [9.016, 5.878, 9.744], [8.699, 4.153, 12.107], [8.76, 9.914, 6.672], [3.258, 1.998, 5.683], [0.224, 10.253, 9.933], [5.459, 9.333, 13.046], [6.003, 2.125, 10.022], [8.231, 6.883, 10.757], [8.617, 0.522, 13.056], [2.073, 2.758, 8.606], [6.098, 6.935, 18.987], [2.801, 8.382, 22.788], [7.936, 1.947, 14.331], [8.536, 4.782, 20.323], [1.049, 7.268, 23.074], [1.04, 7.223, 21.036], [5.155, 9.696, 19.775], [7.018, 3.594, 14.814], [6.634, 8.962, 17.611], [9.762, 1.597, 18.744], [4.522, 1.737, 20.951], [1.258, 6.141, 18.7], [2.718, 3.037, 20.206], [2.746, 6.194, 20.472], [8.154, 9.879, 20.153], [9.8, 9.855, 24.176], [8.048, 3.453, 24.602], [4.547, 3.452, 24.61], [6.095, 4.142, 19.117], [8.051, 0.647, 24.551], [1.051, 8.707, 24.6], [4.554, 6.979, 21.045], [4.517, 6.245, 17.001], [1.505, 1.235, 16.198], [9.798, 8.383, 22.787], [8.048, 8.705, 24.602], [4.549, 5.896, 24.553], [2.8, 4.602, 24.178], [9.796, 0.606, 22.592], [2.801, 9.852, 24.179], [1.046, 5.897, 24.545], [8.076, 1.814, 20.961], [1.045, 0.648, 24.549], [9.903, 0.608, 20.46], [10.169, 5.822, 20.373], [9.509, 2.44, 15.482], [6.299, 9.853, 24.179], [2.802, 3.133, 22.788], [8.047, 2.017, 23.076], [7.791, 7.118, 20.963], [6.295, 3.134, 22.789], [2.801, 0.606, 22.596], [4.55, 8.704, 24.606], [3.1, 2.161, 17.131], [6.294, 5.856, 22.597], [2.753, 3.76, 18.27], [6.297, 8.384, 22.786], [1.113, 1.756, 20.978], [9.799, 5.855, 22.592], [8.048, 7.268, 23.076], [6.298, 4.602, 24.18], [0.984, 8.173, 18.388], [4.009, 4.601, 20.491], [5.993, 0.327, 17.062], [0.304, 9.246, 16.806], [7.749, 8.149, 19.279], [1.052, 3.455, 24.602], [2.8, 5.856, 22.595], [4.552, 0.647, 24.555], [7.969, 4.628, 17.215], [8.05, 5.894, 24.546], [4.599, 8.042, 17.971], [6.052, 5.614, 20.485], [9.8, 3.131, 22.787], [4.549, 7.266, 23.078], [1.051, 2.017, 23.075], [9.8, 4.603, 24.176], [0.575, 4.876, 15.413], [6.303, 0.636, 20.473], [6.768, 1.25, 18.614], [4.548, 2.016, 23.079], [6.298, 0.608, 22.595], [8.918, 4.784, 15.349], [4.171, 9.839, 17.001], [2.951, 3.556, 15.653], [0.721, 9.748, 19.704], [5.048, 2.143, 16.856], [9.566, 7.4, 18.89], [2.319, 9.696, 15.536], [2.977, -0.29, 20.448], [1.289, 4.539, 20.603], [2.843, 1.345, 18.96], [9.778, 0.638, 16.84], [5.766, 4.356, 16.921], [1.415, 0.06, 13.454], [1.121, 2.894, 14.58], [2.289, 5.49, 16.768], [8.106, 3.188, 18.995], [7.52, 0.656, 15.786], [2.98, 8.072, 19.284], [2.4, 7.808, 16.789], [3.626, 0.349, 11.912]]}, "run_times": ["melt and quench of 2 cells with the learned potential PET-MAD, 64 runs (164 atoms): 2,331 to 5,099 s each on 4 vCPUs (AMD EPYC, Intel Xeon).", "r²SCAN relaxation in VASP, 128 runs (164 atoms): 930 to 4,250 s each on 16 vCPUs (AMD EPYC, Intel Xeon).", "HSE06 single point in VASP, 4 runs (164 atoms): 1,273 to 1,551 s each on 16 vCPUs (AMD EPYC)."]}